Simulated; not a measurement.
{"formula": "ZnS", "space_group": "F-43m", "property": "the optical frequencies, with the atoms that move in each", "method": {"name": "lattice dynamics at Γ, starting from the crystal as relaxed in r²SCAN+D4", "program": "our DFT code", "run_in": "r²SCAN+D4", "as_run": ["Our DFT code calculated the vibrations at Γ from displacements in r²SCAN+D4, for the relaxed crystal."], "in_general": "The harmonic frequencies at the zone centre of the primitive cell are calculated in the ground state's own method and magnetic order, for a metal or an insulator. They leave out the longitudinal shift, anharmonicity and the rest of the zone, so they can't show that a crystal is stable. Against 15 or more crystals' measurements, r²SCAN's and HSE06's highest frequency was typically 2 or 3% off, more if soft. Our DFT code gives the force constants, or VASP the forces on displaced atoms, from which our own scripts take them. The scripts impose the crystal's symmetry and the acoustic sum rule, and find the modes."}, "notes": ["Our DFT code calculated the vibrations at Γ from displacements in r²SCAN+D4, for the relaxed crystal."], "values": {"lowest_optical_vibration_at_Γ_in_cm⁻¹": 279, "highest_vibration_at_Γ_without_the_longitudinal_shift_in_cm⁻¹": 279}, "structure": {"cell": {"a": 5.369}, "sites": [["Zn", "4a", 0, 0, 0], ["S", "4c", 0.25, 0.25, 0.25]], "relaxed_in": "r²SCAN+D4", "starting_structure": "a measured one from the Crystallography Open Database"}, "notes_on_the_results": {"notes": ["Optical vibrations at Γ in cm⁻¹: 279 (×3). Its kinetic energy is 67% S and 33% Zn. In a polar crystal these are the transverse frequencies.", "Each element's frequency in cm⁻¹, if one of its atoms moved in every primitive cell, all in step, with the other atoms held, as a root mean square over sites and directions: Zn 160 and S 228. That leaves out the forces between an atom and its own copies, the nearest 3.8 Å away, so an atom that moved alone could be far faster. The root mean square of all the frequencies at Γ, with the three acoustic ones as zero, is 197 cm⁻¹."]}, "run_times": {"this_calculation": ["Our DFT code, r²SCAN+D4 finite-difference Γ-point phonons with their ground state (2 atoms, 7×7×7 k-mesh): 5 s on 4 vCPUs (Intel Xeon)."]}}